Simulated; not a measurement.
{"formula": "Ti6PdGe", "space_group": "Pm-3", "property": "Bader charges", "method": {"name": "r²SCAN, with Bader's analysis of the density", "program": "our DFT code", "known_error": "In our tests on over 100 crystals, our DFT code's and VASP's mean charges of an element differed by 0.01 e in the median, and by about 0.3 e at most, in perchlorates, where our DFT code's match a calculation with all the electrons."}, "notes": ["A Bader charge is not an oxidation state: in a salt it's usually smaller, and in an alloy it also counts how the atoms share the space.", "Our own script averages the atoms' charges, and gives any maximum of the density on a bond between two like atoms of a non-metal or metalloid to those atoms.", "Electrons between the atoms, as in an electride, count as an atom's unless the density has a maximum there."], "caution": "The crystal's structure or ground state is in some doubt; see the notes after the results.", "structure": {"cell": {"a": 5.038}, "sites": [["Ti", "6f", 0.2462, 0, 0.5], ["Pd", "1a", 0, 0, 0], ["Ge", "1b", 0.5, 0.5, 0.5]], "relaxed_in": "r²SCAN", "starting_structure": "a calculated one from the Alexandria database"}, "values": {"mean_charges_e": {"Ti": 0.71, "Pd": -2.4, "Ge": -1.84}, "mean_basin_volumes_Å3": {"Ti": 13.1, "Pd": 25.4, "Ge": 23.9}}, "ground_state": {"method": "r²SCAN", "program": "our DFT code", "energy_above_hull_meV_per_atom": 21, "magnetic_order": "ferromagnetic", "kind_of_order_is_decided_in_this_method": false}, "notes_on_the_results": {"notes": ["The remaining notes are on the crystal's structure and ground state.", "The magnetic order is undecided, since the lowest states are too close to rank with confidence. DFT often gives a metal weak moments that the real one lacks, so this one's may not be real."]}, "run_times": {"this_property": ["Our DFT code, r²SCAN single point with Bader charges (8 atoms, 686 k-points, spin-polarised): 48 s on 4 vCPUs (AMD EPYC)."]}}